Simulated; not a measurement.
{"conductor": "Mo (bcc)", "boundary": "Σ5 (001) twist boundary", "disorientation_deg": 36.9, "guest": "S", "series": ["The resistance that guests add to the Σ5 (001) twist boundary of Mo (bcc)", "The resistance that S adds to conductors' grain boundaries"], "method": "Landauer transmission at zero bias between two semi-infinite perfect crystals, from plane-wave PAW DFT in our DFT code, in r²SCAN, PBEsol and LAK (the meta-GGA of Lebeda, Aschebrock and Kümmel), all on one structure. The junction's potential comes from a slab of 167 atoms, with about 15 Å or more of each crystal, k-points that span 38 Å or more, a Gaussian smearing of 0.1 eV and no search for lower electronic states. Each crystal's potential comes from a bulk run of its own. The plane waves fade out smoothly around 450 eV in r²SCAN, 300 eV in PBEsol and 570 eV in LAK. The conductance per area, G, is averaged over the electrons' energies at 300 K, with the atoms at rest, and is summed over 610 inequivalent k-points in r²SCAN, which the program refined. With G₁ and G₂ the perfect crystals' ballistic conductances, the specific resistance is 1/G − (1/G₁ + 1/G₂)/2, a formula that takes the arriving electrons' directions to be randomised. 1 fΩ m² is 10⁻¹⁵ Ω m². Those sizes and methods are of the cell with 2.01 guests per nm². The clean boundary has the same cutoffs, in its own repeat.", "structure_found_by": "The clean boundary is flat, ordered and at 0 K. 1,030 trials on interatomic potentials, ranked by the learned potential PET-MAD, proposed its forms. r²SCAN relaxed the best in a periodic bicrystal, whose boundaries are about 13 Å apart, and this is the lowest that ended soundly, or the simplest that ties with it. It was then set between two perfect crystals at r²SCAN's lattice, which were held at the offset of that bicrystal's grains, and r²SCAN relaxed the 21 Å between them again, in a slab with about 7 Å or more of each. At 1.01 guests per nm², a learned potential proposed the guest's sites, r²SCAN relaxed 6 of them, and the lowest sound one was taken. Each denser cell starts from that site in a smaller repeat, with no new search, so it needn't be the lowest form at its coverage, and whether it would form wasn't calculated. Every cell was relaxed as a bicrystal with guests at one of its two boundaries, whose grains could part and slide, and then between perfect crystals as the clean one was. The guests are an ordered array, and not a random one. The dilute guest had no moment over 0.1 μB, so no cell has spin.", "tests": "On 15 ordered grain boundaries in 11 conductors, 25 Å of each crystal in the slab changed the resistance by at most 0.5%. Relaxing a region about 10 Å thicker around each of those boundaries changed its resistance by at most 2%. As a second code, SIESTA with TBtrans repeated 200 of our smaller ordered boundaries in PBEsol, on the same structures and by the same formula. Of those, 95 had a guest, and 183 were drawn at random. It gave no result on 2 more. Our DFT code's whole resistance differed from SIESTA's by a median 1.3%, and by at most 20%. In seven null tests, in which the guest was the host's own atom in a shaken supercell, the resistance came within 1.5% of the clean boundary's, and our margin for a real change is twice that. Without the refined run, what the guests add in the main method moved by a median 0.2% of the clean boundary's resistance, and by at most 3%, in 51 cells of 19 cases. A null test at copper's coherent twin was then 3.6% off, so without that run the margin is 7% at a boundary that reflects under a tenth.", "lab_check": "We found no usable measurement of what a known amount of an impurity adds to a boundary's resistance. On elemental metals' clean boundaries this method missed its lab check, as in earlier studies, since real polycrystals resisted up to several times as much.", "the_dilute_site": {"about": "In r²SCAN, PBEsol and RPBE, on r²SCAN's structures, scaled to each method's lattice, at a fixed length and at 0 K. A negative energy favours the boundary over the guest's lowest site in the bulk. In 20 tests, twice the area moved such an energy by about 0.04 eV on average (3 to 6% of the mean size), and by 0.2 eV at most. The lab check above isn't of these energies.", "sort": "an added atom", "distance_from_the_boundary's_plane_A": 0.35, "segregation_energy_eV": {"r²SCAN": -2.68, "PBEsol": -2.34, "RPBE": -2.39}}, "by_coverage": [{"guests_per_nm2": 1.01, "guests'_spacing_along_their_rows_and_between_those_A": [10.0, 9.9], "doubts": ["Some of these results are doubtful; see the notes after them."], "results": {"r²SCAN": {"specific_resistance_fOhm_m2": 1.19, "conductance_per_fOhm_m2": 0.5007, "perfect_crystal's_ballistic_conductance_per_fOhm_m2": 1.24, "percent_of_channels_reflected": 59.5, "percent_that_must_reflect_for_want_of_a_channel_at_the_same_wavevector_of_this_cell": 4.0, "program's_estimate_of_the_k_sum's_error_in_the_conductance_percent": 0.6}, "PBEsol": {"specific_resistance_fOhm_m2": 1.12, "conductance_per_fOhm_m2": 0.5237, "perfect_crystal's_ballistic_conductance_per_fOhm_m2": 1.27, "percent_of_channels_reflected": 58.9, "percent_that_must_reflect_for_want_of_a_channel_at_the_same_wavevector_of_this_cell": 4.0, "program's_estimate_of_the_k_sum's_error_in_the_conductance_percent": 0.7}, "LAK": {"specific_resistance_fOhm_m2": 1.28, "conductance_per_fOhm_m2": 0.4723, "perfect_crystal's_ballistic_conductance_per_fOhm_m2": 1.2, "percent_of_channels_reflected": 60.5, "percent_that_must_reflect_for_want_of_a_channel_at_the_same_wavevector_of_this_cell": 3.0, "program's_estimate_of_the_k_sum's_error_in_the_conductance_percent": 0.8}}, "clean_boundary's_specific_resistance_fOhm_m2": {"r²SCAN": 1.12, "PBEsol": 1.07, "LAK": 1.19}, "added_resistance_fOhm_m2": {"r²SCAN": 0.07, "PBEsol": 0.05, "LAK": 0.09}, "added_as_percent_of_the_clean": {"r²SCAN": 6, "PBEsol": 5, "LAK": 8}, "agreement": "All 3 methods with a value have it raise the resistance, by 5% to 8%.", "in_r²SCAN": {"guest's_neighbours_within_1.25_times_its_shortest_bonds_A": {"Mo": [2.33, 2.33, 2.36, 2.36, 2.41, 2.43, 2.43]}, "widening_over_the_clean_boundary_A": 0.12, "grains'_slide_from_the_start_A": 0.0, "largest_change_in_a_distance_under_3.5_A_from_the_start_A": 0.04, "guest's_Bader_charge_e": -1.25}, "notes_on_the_results": {"doubts": ["In r²SCAN and PBEsol and LAK this cell or the clean one lacks the second, refined self-consistent run, so their difference is less sure.", "In the transmission's longer slab r²SCAN leaves a force of 0.14 eV/Å on a relaxed atom."]}}, {"guests_per_nm2": 2.01, "guests'_spacing_along_their_rows_and_between_those_A": [7.0, 7.1], "doubts": ["Some of these results are doubtful; see the notes after them."], "results": {"r²SCAN": {"specific_resistance_fOhm_m2": 1.4, "conductance_per_fOhm_m2": 0.4535, "perfect_crystal's_ballistic_conductance_per_fOhm_m2": 1.24, "percent_of_channels_reflected": 63.3, "percent_that_must_reflect_for_want_of_a_channel_at_the_same_wavevector_of_this_cell": 7.0, "program's_estimate_of_the_k_sum's_error_in_the_conductance_percent": 0.9}, "PBEsol": {"specific_resistance_fOhm_m2": 1.32, "conductance_per_fOhm_m2": 0.4756, "perfect_crystal's_ballistic_conductance_per_fOhm_m2": 1.27, "percent_of_channels_reflected": 62.6, "percent_that_must_reflect_for_want_of_a_channel_at_the_same_wavevector_of_this_cell": 7.0, "program's_estimate_of_the_k_sum's_error_in_the_conductance_percent": 0.7}, "LAK": {"specific_resistance_fOhm_m2": 1.49, "conductance_per_fOhm_m2": 0.43, "perfect_crystal's_ballistic_conductance_per_fOhm_m2": 1.2, "percent_of_channels_reflected": 64.0, "percent_that_must_reflect_for_want_of_a_channel_at_the_same_wavevector_of_this_cell": 6.0, "program's_estimate_of_the_k_sum's_error_in_the_conductance_percent": 0.8}}, "clean_boundary's_specific_resistance_fOhm_m2": {"r²SCAN": 1.12, "PBEsol": 1.07, "LAK": 1.19}, "added_resistance_fOhm_m2": {"r²SCAN": 0.28, "PBEsol": 0.25, "LAK": 0.3}, "added_as_percent_of_the_clean": {"r²SCAN": 25, "PBEsol": 23, "LAK": 25}, "agreement": "All 3 methods with a value have it raise the resistance, by 23% to 25%.", "in_r²SCAN": {"guest's_neighbours_within_1.25_times_its_shortest_bonds_A": {"Mo": [2.33, 2.33, 2.33, 2.33, 2.44, 2.45, 2.45]}, "widening_over_the_clean_boundary_A": 0.22, "grains'_slide_from_the_start_A": 0.0, "largest_change_in_a_distance_under_3.5_A_from_the_start_A": 0.16, "guest's_Bader_charge_e": -1.25}, "notes_on_the_results": {"doubts": ["In r²SCAN and PBEsol and LAK this cell or the clean one lacks the second, refined self-consistent run, so their difference is less sure.", "In the transmission's longer slab r²SCAN leaves a force of 0.12 eV/Å on a relaxed atom."]}}], "the_boundary": {"about": "In r²SCAN, for the clean boundary in the periodic bicrystal. A bond joins atoms within 3.8 Å. An atom is disturbed if its neighbours lie, as a root mean square, over a tenth of the shortest bond from their places in either grain.", "lattice_constants_A": [3.151, 3.151, 3.151], "energy_J_m2": 2.285, "excess_volume_A3_per_A2": 0.18, "repeat's_area_A2": 49.6, "the_boundary's_plane_is": "no mirror or glide plane", "disturbed_atoms_per_nm2": 36.3, "net_bonds_missing_per_nm2": 8.1, "shortest_distances_A": {"bicrystal": {"Mo–Mo": 2.51}, "bulk": {"Mo–Mo": 2.73}}}, "structure_at_2.01_guests_per_nm2": {"guest's_place_among_the_atoms_between_counted_from_0": 32, "repeat_in_the_plane_A": [[4.9818, -4.9818, 0.0], [4.9818, 4.9818, 0.0]], "lower_crystal": {"fills_the_heights_below_A": 2.609, "vectors_A": [[2.9891, -0.9964, 0.0], [0.9964, 2.9891, 0.0], [-1.9927, -0.9964, 1.5754]], "atoms_A": [["Mo", 1.495, -0.501, 6.548]]}, "atoms_between_A": [["Mo", 5.48, 1.492, 3.403], ["Mo", 1.493, -0.501, 3.403], ["Mo", 2.492, 2.488, 3.407], ["Mo", 8.469, 0.495, 3.407], ["Mo", 4.486, -1.498, 3.403], ["Mo", 3.485, 0.497, 4.961], ["Mo", 4.484, 3.483, 4.97], ["Mo", 5.481, -3.49, 4.963], ["Mo", 6.477, -0.5, 4.97], ["Mo", 2.495, -2.496, 4.961], ["Mo", 1.492, -0.502, 6.548], ["Mo", 4.488, -1.498, 6.548], ["Mo", 5.481, 1.491, 6.552], ["Mo", 2.494, 2.493, 6.569], ["Mo", 8.468, 0.489, 6.569], ["Mo", 3.477, 0.496, 8.09], ["Mo", 2.504, -2.496, 8.09], ["Mo", 5.481, -3.491, 8.107], ["Mo", 6.479, -0.487, 8.149], ["Mo", 4.483, 3.469, 8.149], ["Mo", 1.466, -0.506, 9.654], ["Mo", 4.515, -1.495, 9.654], ["Mo", 5.482, 1.49, 9.678], ["Mo", 7.479, -2.444, 9.749], ["Mo", 8.466, 0.443, 9.749], ["Mo", 3.388, 0.505, 11.102], ["Mo", 2.593, -2.507, 11.102], ["Mo", 5.482, -3.492, 11.2], ["Mo", 4.688, 3.334, 11.441], ["Mo", 6.276, -0.355, 11.442], ["Mo", 7.478, -2.236, 12.758], ["Mo", 8.469, 0.232, 12.758], ["S", 2.993, -1.002, 12.836], ["Mo", 4.909, -2.137, 13.511], ["Mo", 1.076, 0.132, 13.509], ["Mo", 4.264, 0.935, 13.626], ["Mo", 6.704, 2.043, 13.626], ["Mo", 6.129, -0.146, 15.027], ["Mo", 4.839, 3.123, 15.027], ["Mo", 1.989, 1.914, 15.245], ["Mo", 3.997, -3.92, 15.245], ["Mo", 2.993, -1.003, 15.28], ["Mo", 6.937, 1.985, 16.692], ["Mo", 4.031, 0.99, 16.692], ["Mo", 4.983, -2.0, 16.74], ["Mo", 1.003, -0.006, 16.74], ["Mo", 7.975, -1.003, 16.738], ["Mo", 4.977, 2.987, 18.272], ["Mo", 5.991, -0.012, 18.272], ["Mo", 3.986, -3.982, 18.313], ["Mo", 2.993, -1.004, 18.308], ["Mo", 2.0, 1.975, 18.313], ["Mo", 6.975, 1.984, 19.854], ["Mo", 3.994, 0.99, 19.854], ["Mo", 4.986, -1.997, 19.868], ["Mo", 7.975, -1.004, 19.87], ["Mo", 1.001, -0.011, 19.868], ["Mo", 1.998, 1.983, 21.451], ["Mo", 5.983, -0.008, 21.447], ["Mo", 4.985, 2.982, 21.447], ["Mo", 3.988, -3.992, 21.451], ["Mo", 2.993, -1.004, 21.451], ["Mo", 1.0, -0.01, 23.014], ["Mo", 4.987, -1.999, 23.014], ["Mo", 3.99, 0.99, 23.012], ["Mo", 7.975, -1.005, 23.017], ["Mo", 6.979, 1.983, 23.012]], "upper_crystal": {"fills_the_heights_above_A": 23.806, "vectors_A": [[2.9891, 0.9964, 0.0], [-0.9964, 2.9891, 0.0], [-0.9964, -1.9927, 1.5754]], "atoms_A": [["Mo", 2.994, 3.977, 19.868]]}}, "run_times": ["r²SCAN relaxation between two leads, in our DFT code (106 atoms): 16 s on one H200.", "r²SCAN relaxation of a bicrystal and its third vector, in our DFT code, 4 runs (82 to 165 atoms): 91 to 363 s each on 32 vCPUs (AMD EPYC 9755, Intel Xeon).", "r²SCAN relaxation between two leads, in our DFT code, 2 runs (107 to 193 atoms): 292 to 672 s each on 32 vCPUs (AMD EPYC 9755).", "r²SCAN transmission in our DFT code (313 atoms): 709 s on one H100.", "PBEsol transmission in our DFT code (313 atoms): 529 s on one H100.", "LAK transmission in our DFT code, 3 runs (166 to 313 atoms): 234 to 794 s each on one H100.", "r²SCAN transmission in our DFT code, 2 runs (166 to 167 atoms): 2,562 to 4,591 s each on 32 vCPUs (AMD EPYC 9755, Intel Xeon).", "PBEsol transmission in our DFT code, 2 runs (166 to 167 atoms): 4,577 to 6,352 s each on 32 vCPUs (AMD EPYC 9755, Intel Xeon)."]}